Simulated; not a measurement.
{"formula": "NbMnRuAl", "space_group": "F-43m", "property": "Bader charges", "method": {"name": "r²SCAN, with Bader's analysis of the density", "program": "our DFT code", "known_error": "In our tests on over 100 crystals, our DFT code's and VASP's mean charges of an element differed by 0.01 e in the median, and by about 0.3 e at most, in perchlorates, where our DFT code's match a calculation with all the electrons."}, "notes": ["A Bader charge is not an oxidation state: in a salt it's usually smaller, and in an alloy it also counts how the atoms share the space.", "Our own script averages the atoms' charges, and gives any maximum of the density on a bond between two like atoms of a non-metal or metalloid to those atoms.", "Electrons between the atoms, as in an electride, count as an atom's unless the density has a maximum there.", "The remaining notes are on the crystal's structure and ground state.", "r²SCAN can give a metal moments that are too large, or that the real one lacks, and can choose the wrong order."], "caution": "The crystal's structure or ground state is in some doubt; see the notes after the results.", "values": {"mean_charges_e": {"Nb": 0.9, "Mn": -0.02, "Ru": -2.14, "Al": 1.26}, "mean_basin_volumes_Å3": {"Nb": 14.1, "Mn": 13.4, "Ru": 22.9, "Al": 8.7}}, "structure": {"cell": {"a": 6.183}, "sites": [["Nb", "4a", 0, 0, 0], ["Mn", "4c", 0.25, 0.25, 0.25], ["Ru", "4d", 0.75, 0.75, 0.75], ["Al", "4b", 0.5, 0.5, 0.5]], "relaxed_in": "r²SCAN", "starting_structure": "a calculated one from the Open Quantum Materials Database"}, "ground_state": {"method": "r²SCAN", "program": "our DFT code", "energy_above_hull_meV_per_atom": 63, "magnetic_order": "antiferromagnetic"}, "notes_on_the_results": {"notes": ["The remaining notes are on the crystal's structure and ground state.", "In its magnetic order, a distortion strains the crystal by up to 0.8%, which is averaged out in the structure that is given."]}, "run_times": {"this_property": ["Our DFT code, r²SCAN single point with Bader charges (8 atoms, 2,048 k-points, spin-polarised): 73 s on 16 vCPUs (AMD EPYC)."]}}